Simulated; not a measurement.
{"formula": "Ag3CuSb3Se8", "space_group": "R-3m", "property": "orbital make-up of the electronic states", "method": {"name": "r²SCAN, with Löwdin's projections of the states", "program": "our DFT code", "known_error": "In our tests on 61 crystals, our DFT code and VASP agreed within 0.05 eV on a centre and 1 point on a share nine times in ten, but another choice of orbitals often changes a share by 10 to 60% of itself, and typically moves a centre by 0.1 eV, or by 0.3 for an early metal's d and 0.7 for a metal's p."}, "notes": ["Our DFT code projects the states on free atoms' orbitals, made orthogonal by Löwdin's method, and our own script averages over energy, so counts and shares are approximate.", "A shell's centre is the mean energy of the middle 80% of its filled states, over all its element's atoms, and its marks are the means around their 10% and 90% points. Its count includes its share of the bonds, so a formally empty shell has one too.", "Energies are from the Fermi level, and states are counted down to −12 eV, or −17 for Sb 5s, Sb 5p and Se 4p. A shell may have gaps between its marks, so its centre is a mean and needn't be a level. Weight in a distant band can pull a mark far out, and the centre too.", "Densities of states are of both spins, and are converged to about 5%, except beside narrow peaks and in dips. Those at the Fermi level are averaged over about 0.1 eV, so beside a steep edge they take in its tail.", "The rest of the states lies in shells that aren't named, such as most elements' outer s, or in no orbital, as between the atoms. Most metals' empty p shells aren't projected on, so their neighbours' counts and shares take in part of that weight.", "These states are calculated without spin–orbit coupling, which would split Sb 5p and Se 4p.", "The remaining notes are on the crystal's structure and ground state.", "r²SCAN can give a metal moments that are too large, or that the real one lacks, and can choose the wrong order."], "values": {"filled_shells": {"Ag 4d": {"electrons_per_atom": 9.8, "centre_eV": -4.12, "lower_mark_eV": -5.1, "upper_mark_eV": -2.6}, "Cu 3d": {"electrons_per_atom": 9.5, "centre_eV": -2.78, "lower_mark_eV": -3.8, "upper_mark_eV": -1.5}, "Sb 5s": {"electrons_per_atom": 1.9, "centre_eV": -8.96, "lower_mark_eV": -13.2, "upper_mark_eV": -2.1}, "Sb 5p": {"electrons_per_atom": 2.5, "centre_eV": null, "lower_mark_eV": null, "upper_mark_eV": -1.6}, "Se 4p": {"electrons_per_atom": 4.6, "centre_eV": -3.14, "lower_mark_eV": -6.0, "upper_mark_eV": -0.8}}, "states_at_the_fermi_level_per_eV_per_atom": 0.37, "mean_states_per_eV_per_atom_in_ranges_from_the_fermi_level": {"−1.5 to 0 eV": 0.52, "−0.3 to 0 eV": 0.42, "0 to 0.3 eV": 0.48, "0 to 1.5 eV": 0.22}, "shares_at_the_fermi_level_percent": {"Se 4p": 65, "Cu 3d": 13, "Sb 5s": 8, "Ag 4d": 5, "Sb 5p": 4, "the rest": 4}, "states_at_the_fermi_level_per_eV_per_atom_of_its_element": {"Ag 4d": 0.097, "Cu 3d": 0.69, "Sb 5s": 0.15, "Sb 5p": 0.076, "Se 4p": 0.45}}, "structure": {"cell": {"a": 7.9, "c": 19.666}, "sites": [["Ag", "9d", 0.5, 0, 0.5], ["Cu", "3a", 0, 0, 0], ["Sb", "9e", 0.5, 0, 0], ["Se", "6c", 0, 0, 0.2481], ["Se", "18h", 0.1542, 0.8458, 0.079]], "relaxed_in": "r²SCAN", "starting_structure": "a calculated one from the Alexandria database"}, "ground_state": {"method": "r²SCAN", "program": "our DFT code", "energy_above_hull_meV_per_atom": 66, "magnetic_order": "ferromagnetic"}, "notes_on_the_results": {"notes": ["Part of Sb 5p lies far down, among the s bands, which pull its lower mark down to −12.0 eV, and can pull its centre too, which comes out at −4.74 eV, so neither is given as a value.", "Within 1.5 eV of the Fermi level the density of states, per eV and atom and averaged over about 0.1 eV, is highest (0.66) at the lower end of that range. Within 1.5 eV of the Fermi level it is lowest (0.014) at +0.70 eV."]}, "run_times": {"this_property": ["Our DFT code, r²SCAN single point with density of states (15 atoms, 6×6×6 k-mesh, 10×10×10 k-mesh for the density of states, spin-polarised): 2.6 min on 16 vCPUs (Intel Xeon)."]}}